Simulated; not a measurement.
{"formula": "La2Cu4ZnSi3", "space_group": "P-4m2", "property": "band gap", "method": {"name": "HSE06, without phonons or spin–orbit coupling", "program": "dft", "known_error": "In our tests HSE06 closed several narrow gaps, of up to 0.3 eV, and an optical one of 0.75 eV. A zero can also be false where the real crystal has a lower symmetry."}, "values": {"band_gap_eV": 0.0}, "structure": {"cell": {"a": 4.168, "c": 9.927}, "sites": [["La", "2g", 0, 0.5, 0.2433], ["Cu", "1a", 0, 0, 0], ["Cu", "1b", 0.5, 0.5, 0], ["Cu", "2g", 0, 0.5, 0.6298], ["Zn", "1c", 0.5, 0.5, 0.5], ["Si", "1d", 0, 0, 0.5], ["Si", "2g", 0, 0.5, 0.872]], "relaxed_in": "r²SCAN", "starting_structure": "a calculated one from the Alexandria database"}, "ground_state": {"method": "r²SCAN", "program": "dft", "energy_above_hull_meV_per_atom": 16, "band_gap_eV": 0.0, "magnetic_order": "none"}, "run_times": {"this_property": ["HSE06 single point with band energies (10 atoms, 147 k-points, bands at 9 k-points): 46 s on 16 vCPUs (AMD EPYC)."]}}